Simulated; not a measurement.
{"formula": "KAl(BH4)4", "space_group": "Fddd", "property": "refractive index and optical absorption", "method": {"name": "r²SCAN by independent particles, moved to HSE06's gap, without excitons, local fields, phonons or spin–orbit coupling", "program": "dft", "known_error": "In our tests on 54 crystals with direct gaps over 1.2 eV, it missed the refractive index measured below the gap by 3% on average, while Abbe numbers were about a quarter too high, and absorption near the edge was often only half the measured."}, "notes": ["The onsets share the error of HSE06's gap. In our tests on 19 crystals other than halides to which it gave over 6 eV, HSE06 missed the measured gap, mostly an edge of absorption, by 0.65 eV on average, and was usually too narrow.", "Coordinates of k are in the reciprocal axes of the conventional cell.", "The remaining notes are on the crystal's structure and ground state.", "The gap in r²SCAN is typically 20 to 30% too narrow, by our tests."], "values": {"refractive_index_at_long_wavelengths": 1.55, "electronic_permittivity": 2.41, "refractive_index_at_589_nm": 1.57, "refractive_index_at_589_nm_by_polarisation": {"along a": 1.58, "along b": 1.54, "along c": 1.58}, "birefringence_at_long_wavelengths": 0.038, "birefringence_at_589_nm": 0.041, "abbe_number": 51, "onset_of_direct_absorption_at_1_per_μm_eV": 8.2, "onset_above_band_gap_eV": 0.24, "onset_of_direct_absorption_at_10_per_μm_eV": 8.54, "direct_absorption_at_589_nm_per_μm": 0, "efficiency_of_an_ideal_solar_cell_0.5_μm_thick_by_direct_absorption_percent": 0.0}, "structure": {"origin_choice": 2, "cell": {"a": 9.733, "b": 12.135, "c": 14.653}, "sites": [["K", "8a", 0.125, 0.125, 0.125], ["Al", "8b", 0.125, 0.125, 0.625], ["B", "32h", 0.0233, 0.3074, 0.9774], ["H", "32h", 0.0149, 0.0469, 0.8049], ["H", "32h", 0.013, 0.3437, 0.7914], ["H", "32h", 0.0535, 0.0003, 0.6787], ["H", "32h", 0.1116, 0.279, 0.2909]], "relaxed_in": "r²SCAN", "starting_structure": "a calculated one from the Materials Project"}, "ground_state": {"method": "r²SCAN", "program": "dft", "energy_above_hull_meV_per_atom": 0, "magnetic_order": "none"}, "notes_on_the_results": {"notes": ["Every transition is moved up by 0.85 eV, which makes the least direct gap 8.00 eV, as in HSE06. The band gap in HSE06 is 7.96 eV, and without phonons nothing is absorbed between the two.", "The transition across r²SCAN's least direct gap, at a point near k = (0, 0.66, 0), is weak: its Kane energy 2|p|²/m is 0.08 eV, as a mean over polarisations (0.21 along a, 0.00 along b and 0.04 along c). That is summed over the 2 transitions within about 0.03 eV of the lowest. The first transition at that point whose mean Kane energy is 1 eV or more lies 0.63 eV higher.", "Some polarisation reaches 1 per μm at 8.15 eV, and at 8.31 eV all of them do, a spread of 0.15 eV. By axis, it is first reached at 8.15 eV along a, 8.31 eV along b and 8.23 eV along c.", "Up to 15 eV, the mean ε₂, smoothed, has a peak of 6.0 at 10.5 eV."]}, "run_times": {"this_property": ["HSE06 single point with band energies (44 atoms, 16 k-points, bands at 6 k-points): 20 s on 16 vCPUs (AMD EPYC).", "r²SCAN single point with independent-particle optics, 2 runs (44 atoms, 36 k-points): 16 s (1 k-point for the optics, 82 empty bands) and 4.2 min (119 empty bands) on 4 vCPUs (AMD EPYC).", "Together these used 23 vCPU-minutes."]}}